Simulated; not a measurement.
{"formula": "Ba3Sb4Se9", "space_group": "P2_1/c", "property": "relaxed structure and formation energy", "method": {"name": "r²SCAN+rVV10", "program": "dft"}, "notes": ["A learned potential took the relaxation's first steps, and DFT finished it. No distortion of lower symmetry was looked for, except any that an order of spins or orbitals brings, so the crystal may be unstable against one.", "The values with spin–orbit coupling rest on a further run, with no atom moved. All the others leave it out.", "The hull is built from a list of measured and predicted phases of these elements, in the same method. Most of those were relaxed by a learned potential and then loosely by DFT, which in a few left the potential's cell as it was.", "A label such as Ba1 counts that element's sites, in the structure's order.", "The formation energy is relative to bcc Ba, rhombohedral Sb and trigonal Se.", "Our list of phases has no other structure of this formula, so none was compared.", "Without spin–orbit coupling, a narrow gap in r²SCAN+rVV10 of a compound of Sb, Te, Hg or Tl can be too wide as well as too narrow."], "structure": {"cell": {"a": 4.372, "b": 17.4, "c": 26.084, "beta": 99.56}, "sites": [["Ba", "4e", 0.0192, 0.0586, 0.2676], ["Ba", "4e", 0.0728, 0.1712, 0.8262], ["Ba", "4e", 0.195, 0.125, 0.4499], ["Sb", "4e", 0.3206, 0.659, 0.511], ["Sb", "4e", 0.4287, 0.0913, 0.6071], ["Sb", "4e", 0.4329, 0.0337, 0.1099], ["Sb", "4e", 0.501, 0.744, 0.3231], ["Se", "4e", 0.0985, 0.6377, 0.8093], ["Se", "4e", 0.1178, 0.6387, 0.3504], ["Se", "4e", 0.1996, 0.0535, 0.9335], ["Se", "4e", 0.2063, 0.5662, 0.9609], ["Se", "4e", 0.2809, 0.2298, 0.0358], ["Se", "4e", 0.3512, 0.7467, 0.5916], ["Se", "4e", 0.3973, 0.5497, 0.1359], ["Se", "4e", 0.4535, 0.5372, 0.6979], ["Se", "4e", 0.4669, 0.7051, 0.227]], "relaxed_in": "r²SCAN+rVV10", "before_relaxation": {"source": "a guess, made by putting other elements into another crystal's structure, and relaxing or resizing it with learned potentials", "space_group": "P2_1/c", "cell": {"a": 4.449, "b": 17.518, "c": 26.303, "beta": 99.39}, "sites": [["Ba", "4e", 0.0208, 0.0551, 0.2684], ["Ba", "4e", 0.067, 0.1756, 0.8234], ["Ba", "4e", 0.1915, 0.1249, 0.4484], ["Sb", "4e", 0.3382, 0.6598, 0.5152], ["Sb", "4e", 0.431, 0.0926, 0.6041], ["Sb", "4e", 0.4456, 0.0294, 0.113], ["Sb", "4e", 0.498, 0.7391, 0.3249], ["Se", "4e", 0.1068, 0.6445, 0.8129], ["Se", "4e", 0.1188, 0.6329, 0.3496], ["Se", "4e", 0.198, 0.0589, 0.9295], ["Se", "4e", 0.2056, 0.5651, 0.9621], ["Se", "4e", 0.2816, 0.2302, 0.0323], ["Se", "4e", 0.3571, 0.7491, 0.5946], ["Se", "4e", 0.3999, 0.546, 0.1362], ["Se", "4e", 0.4579, 0.5415, 0.7004], ["Se", "4e", 0.4708, 0.7015, 0.2293]]}}, "values": {"formation_energy_eV_per_atom": -1.124, "energy_above_hull_meV_per_atom": 1, "cohesive_energy_eV_per_atom": 3.76, "band_gap_eV": 1.15, "gap_is_direct": true, "least_direct_gap_eV": 1.15, "density_g_per_cm3": 5.46, "volume_Å3_per_atom": 30.58, "magnetic_order": "none", "formation_energy_with_spin_orbit_eV_per_atom": -1.12, "band_gap_with_spin_orbit_eV": 1.08, "least_direct_gap_with_spin_orbit_eV": 1.08, "dimensions_of_bonding": 3, "is_polar": false, "nearest_neighbours_Å": {"Sb–Se": 2.58, "Ba–Se": 3.25}, "neighbours": {"Ba1, Ba2 and Ba3": "8 Se at 3.25 to 3.58 Å", "Sb1": "5 Se (2 at 2.58 to 2.60, 2 at 2.98 and 1 at 3.43 Å, the nearest two 99° apart)", "Sb2": "4 Se at 2.58 to 3.07 Å [SbSe₄, with angles of 87 to 162°; 1 more Se at 3.52 Å]", "Sb3": "5 Se (3 at 2.59 to 2.76 and 2 at 3.19 to 3.32 Å) [1 more Se at 3.92 Å]", "Sb4": "5 Se (3 at 2.58 to 2.69 and 2 at 3.24 to 3.39 Å) and 1 Sb at 3.38 Å [1 more Se at 3.65 Å]", "Se1": "4 Sb (2 at 2.69 to 2.86 and 2 at 3.39 to 3.52 Å, the nearest two 75° apart) and 2 Ba at 3.54 and 3.58 Å", "Se2": "4 Sb (2 at 2.66 to 2.76 and 2 at 3.24 to 3.32 Å, the nearest two 97° apart) and 1 Ba at 3.34 Å", "Se3": "4 Sb (1 at 2.60 and 3 at 2.98 to 3.43 Å) and 1 Ba at 3.44 Å", "Se4": "2 Sb at 2.61 and 3.07 Å and 3 Ba (1 at 3.30, 1 at 3.34 and 1 at 3.36 Å)", "Se5": "2 Sb at 2.60 and 2.98 Å (103° apart) and 1 Ba at 3.36 Å", "Se6, Se7, Se8 and Se9": "1 Sb at 2.58 to 2.59 Å and 4 Ba at 3.25 to 3.40 Å"}, "lowest_mixture_of_other_formulas": [{"formula": "BaSb2Se4", "space_group": "P2_1/c", "share_of_atoms": 0.875, "formation_energy_eV_per_atom": -0.944, "structure_is_from": "the Materials Project"}, {"formula": "BaSe", "space_group": "Fm-3m", "share_of_atoms": 0.125, "formation_energy_eV_per_atom": -2.395, "structure_is_from": "the Materials Project"}], "energy_above_that_mixture_meV_per_atom": 1}, "notes_on_the_results": {"notes": ["Through its 8 Se, Ba1 shares faces with 3 Ba, edges with 2 Ba and 5 Sb, and corners with 6 Ba and 3 Sb. Through its 8 Se, Ba2 shares faces with 3 Ba, edges with 2 Ba and 6 Sb, and corners with 6 Ba and 1 Sb. Through its 8 Se, Ba3 shares faces with 2 Ba, edges with 4 Ba and 5 Sb, and corners with 4 Ba and 2 Sb. Through its 4 to 5 Se, each Sb shares edges with 4 Ba and 0 to 4 Sb, and corners with 0 to 4 Ba and 2 to 4 Sb (Sb–Se–Sb 75 to 176°).", "The relaxed crystal is itself among the listed phases, one built by analogy with a form of Eu₃Sb₄Se₉.", "No moments survive from a start with parallel spins.", "The band gap is direct, at Γ. The conduction bands are as low at the zone-boundary point k = (0, 0, 0.5), to within 0.01 eV. Here k is in the reciprocal axes of the conventional cell."], "on_the_method": {"known_error": "On compounds with a large volume per atom in our tests, it missed measured formation enthalpies by 0.06 eV per atom and volumes by 1.7% on average. Its competing phases and elements may have used any of our builds. Put on one zero, their energies agreed within 0.13 meV per atom in nine of ten, but about one magnetic run in fifty ended in another state."}}, "run_times": {"relaxation_and_ground_state": ["The learned potential PET-MAD, first guess at the structure, which DFT may not use (64 atoms): 15 s on 4 vCPUs (Intel Xeon).", "r²SCAN+rVV10 single point, 3 runs (64 atoms): from 29 s (6 k-points, spin-polarised) to 88 s (24 k-points) on 16 vCPUs, summing to 2.5 min.", "r²SCAN+rVV10 relaxation (64 atoms, 6 k-points, 9 steps): 52 s on 16 vCPUs (AMD EPYC).", "r²SCAN+rVV10 single point with band energies, 3 runs (64 atoms, 8 k-points): from 53 s (bands at 20 k-points) to 3.1 min (bands at 24 k-points) on 16 vCPUs, summing to 5.0 min.", "r²SCAN+rVV10+SOC single point with band energies (64 atoms, 6 k-points, bands at 12 k-points): 2.3 min on 16 vCPUs (AMD EPYC).", "Together these used 2.9 vCPU-hours."]}}